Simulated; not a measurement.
{"step": "SiH4* + F* → SiH3* + HF*", "covered_by": "F*, 16 in the cell, or 10.1 a nm²", "face": "MnP-type RhSi(011)", "about": "Part of a network of reactions for the thermal atomic layer deposition of RhSi on itself. The slab was cut from the crystal at rev-vdW-DF2's lattice (a = 5.570, b = 3.107, c = 6.393 Å), and is 7.0 Å thick, with its lowest 50% of atoms held and Si outermost. In rev-vdW-DF2 it had the lowest surface energy of 38 endings of 9 low-index faces that aren't polar, each in its smallest cell, at chemical potentials midway between those of the film's equilibria with its two neighbouring solids. In rev-vdW-DF2's tests of this slab with Cl, CO and an adatom, a finer k-mesh than the energies' moved an energy of adsorption by up to 0.02 eV (1.2%), and more held layers by 0.05 eV (3.8%), where the percentages are of those energies' mean size. The film is taken to be this form of the crystal, though it may grow in another, or be amorphous.", "method": "Plane-wave PAW DFT in our DFT code. rev-vdW-DF2 made the structures and vibrations, from starts that learned potentials proposed, and r²SCAN+rVV10, optB88-vdW and RPBE are single points on those structures. optB88-vdW is close kin to rev-vdW-DF2, so their agreement shows little. RPBE has no dispersion, so it binds large fragments too weakly, to the slab and to each other. A star marks what is adsorbed. Energies are electronic, with no zero-point energy unless they say so. PET-MAD ran with D3 dispersion. The slab is Rh48Si48, with its lowest 48 atoms held, in a cell of 1.58 nm² by 22.5 Å, with a dipole correction. Its k-mesh is 2×2 shifted for structures and 2×2 shifted for energies, which are extrapolated from a Gaussian smearing of 0.2 eV. Each energy had a search for lower electronic states. rev-vdW-DF2's also tested for a magnet, and the other methods have spin only where it found one. In a bond or a structure the slab's atoms are marked (s) and the layer's (l), and z is from the slab's highest atom under the layer alone. Atoms count as bonded within 1.22 times the sum of their covalent radii plus 0.1 Å, and hollows of different stacking aren't told apart. Wavenumbers are with the slab held still, so by the reduced mass the stretch of a bond to one of its atoms is too low, by up to about half where that atom is much the lighter. The layer is held still too, so the stretch of a heavy atom's bond to one of its light atoms can be several times too low. The layer's copies are spectators, and whatever the equation names is added to them. Every structure has that same count, which stay whole on the slab but are arranged anew, and its energy is taken against the layer alone, as its own search arranged it, which needn't be the lowest way. What is added can squeeze the spectators into the rest of a small cell, which can cost more than on a wide face at this coverage. Only a metal atom that is added, bare or in a complex, may bond to spectators, and not if one of its ligands is their like. Any other bond to one counts as another species, and so as another step. Whether such a layer would form, or last at a process's temperature, isn't tested here. Each reactant and product is at its lowest found, in a cell of its own with the whole layer. But SiH4* was sought by landing the free molecule, so a lower form may lie behind a barrier. A path may pass through such a form, and the values still count from the given one.", "the_layer_alone_in_rev-vdW-DF2": {"copies_by_their_bonds": {"F to 1 Si": 13, "F to 1 Rh and 1 Si": 3}, "it_rebuilds_the_face": "It moves atoms of the slab by up to about 1.8 Å."}, "search": "The learned potential PET-MAD began 18 scans and 40 guesses with the bonds half made, tried tops in 112 further arrangements of the spectators, and refined the lowest. DFT tried 1 of its lowest paths, and a lower one may exist. Moves between sites, of the spectators too, are taken to be faster than the step.", "known_errors": ["Against 15 barriers of small molecules on Ru, Rh, Ir and NiAl, derived from measurements (three are those of functionals that match molecular beams, one of them RPBE), the mean absolute error was 0.41 eV (46% of the mean size) in rev-vdW-DF2, 0.50 (55%) in r²SCAN+rVV10, 0.35 (39%) in optB88-vdW and 0.16 (18%) in RPBE. On average rev-vdW-DF2 put the 7 from the gas 0.56 eV (77%) too low, the 5 splittings on the surface 0.29 eV (31%) too low and the 3 recombinations 0.28 eV (22%) too high. In rev-vdW-DF2, 29 differences between them of over 0.2 eV (0.87 on average) were 58% off, and 86% had the right sign. So rev-vdW-DF2 missed our pass mark (0.2 eV and 25%, with differences under 50% off and 85% right in sign). RPBE met it. Trends between faces are barely tested. No measured case had a halogen, a precursor or a large ligand, or was on Mo or a silicide.", "That check is of clean faces. Among spectators only two values were checked, water's binding among O on Ru and CO's barrier to burning among O on Rh (with 0.44 of a layer, against the measured 0.5), and the mean absolute error was 0.18 eV (20% of the mean size) in rev-vdW-DF2, 0.33 (37%) in r²SCAN+rVV10, 0.18 (21%) in optB88-vdW and 0.27 (30%) in RPBE. These are too few for a pass.", "A lower arrangement may exist. A fragment that is no step's reactant has seldom had such a start.", "Of 161 random states and tops on covered faces, a search twice as long from another seed found one lower by over 0.1 eV for 29 (18%), by 1.12 eV at most, and only a higher one for 25. It found one for 1 of the 2 that had none.", "In 14 random cases with no spin in the narrower cells, VASP's r²SCAN+rVV10 gave the saddles' heights over their two ends within 0.008 eV of this program's on average (1.0% of their mean size), and 0.04 eV at worst."], "outcome": "The top is a saddle that was converged on DFT's forces, with a negative curvature along its mode. DFT relaxations from its two sides gave the structures before and after it. Those could stop at 0.05 eV/Å, so either may be a shelf and no true minimum.", "top_above_the_reactants_eV": {"covered": {"r²SCAN+rVV10": 2.42, "optB88-vdW": 2.55, "RPBE": 2.76}}, "top_above_the_products_eV": {"covered": {"rev-vdW-DF2": 2.46, "r²SCAN+rVV10": 2.7, "optB88-vdW": 2.29, "RPBE": 2.51, "range": "0.41 eV, 16% of their mean size (0.41 eV without RPBE)"}}, "reaction_energy_eV": {"covered": {"r²SCAN+rVV10": -0.28, "optB88-vdW": 0.25, "RPBE": 0.25, "signs": "differ"}}, "rates": {"about": "By transition-state theory, at kT/h over the highest in free energy of the top and the two sides, with no tunnelling, diffusion or count of equivalent paths. Where two fragments meet, a constant is per site, and is to be multiplied by both coverages. The adsorbate's atoms vibrate harmonically on a rigid slab, with imaginary modes and those under 50 cm⁻¹ raised to that, which understates the entropy of what is loosely bound. They leave out the layer's own vibrations and the entropy of its arrangements.", "°C": [200, 300, 400], "forward": {"rev-vdW-DF2_zero_point_change_to_the_top_eV": -0.09, "rev-vdW-DF2_prefactor_over_the_top_at_300_°C_per_s": "4.0e+12", "log10_rate_constant_per_s": {"rev-vdW-DF2": [-11.0, -6.8, -3.9], "r²SCAN+rVV10": [-12.2, -7.9, -4.8], "optB88-vdW": [-13.6, -9.0, -5.7], "RPBE": [-15.9, -10.8, -7.3], "range": [4.9, 4.0, 3.4], "range_without_RPBE": [2.6, 2.2, 1.8]}}, "backward": {"rev-vdW-DF2_zero_point_change_to_the_top_eV": -0.16, "rev-vdW-DF2_prefactor_over_the_top_at_300_°C_per_s": "7.8e+12", "log10_rate_constant_per_s": {"rev-vdW-DF2": [-11.7, -7.3, -4.3], "r²SCAN+rVV10": [-14.2, -9.4, -6.1], "optB88-vdW": [-9.9, -5.9, -3.0], "RPBE": [-12.2, -7.8, -4.7], "range": [4.3, 3.5, 3.1], "range_without_RPBE": [4.3, 3.5, 3.1]}}}, "in_rev-vdW-DF2": {"apart": {"SiH4*": "H to 1 Rh", "F*": "F to 1 Si", "HF*": "no bond to the slab", "SiH3*": "Si to 2 Rh; H to 1 Rh"}, "along_the_path": {"before": {"eV_against_the_top_on_the_structures_mesh": -0.79, "parting_Si1–H3_Å": 1.58, "forming_H3–F6_Å": 4.06, "bonded": "H to 1 Rh; F to 2 Rh"}, "top": {"eV_against_the_top_on_the_structures_mesh": 0.0, "parting_Si1–H3_Å": 2.06, "forming_H3–F6_Å": 1.41, "bonded": "Si to 1 Rh; H to 1 Rh; F to 1 Rh"}, "after": {"eV_against_the_top_on_the_structures_mesh": -1.37, "parting_Si1–H3_Å": 3.09, "forming_H3–F6_Å": 0.95, "bonded": "Si to 1 Rh"}}, "at_the_top": {"bonds_to_the_slab_Å": {"Si1–Rh(s)": [2.58], "H3–Rh(s)": [1.86], "F6–Rh(s)": [2.26]}, "own_bonds_Å": {"Si1–H2": 1.48, "Si1–H4": 1.48, "Si1–H5": 1.48}, "bader_charge_e": -0.08, "bader_charges_e": {"Si1": 2.22, "H2": -0.6, "H3": 0.16, "H4": -0.62, "H5": -0.6, "F6": -0.64}, "work_function_eV": {"the_layer_alone": 6.76, "with_it": 6.63}, "wavenumbers_cm-1": "1008i 112 141 147 205 240 267 310 477 498 671 798 890 931 945 2196 2227 2251", "to_the_nearest_spectators_Å": ["H4–F(l) 2.40", "F6–F(l) 2.69", "Si1–F(l) 3.19"]}}, "notes": ["SiH4* is bound differently on the clean face (Si to 1 Rh; H to 1 Rh), so the two faces' values are of unlike states.", "The clean face's top is no saddle."], "doubts": ["Some of these results are doubtful; see the notes after them."], "notes_on_the_results": {"doubts": ["SiH4*, with the layer, moves an atom of the slab by about 1.72 Å, so it doesn't simply lie on the face as that was cut.", "In rev-vdW-DF2 1 of 6 starts of SiH4* didn't stay as they were. The lowest of those became SiH3* + H*, 0.37 eV above the given state, which may be short-lived.", "On PET-MAD 14 of 112 starts of SiH4* broke up, so it may split where it reaches the slab, as most of those starts put it in a ready hole in the layer. Its state is only the lowest that stayed whole.", "F*, with the layer, moves an atom of the slab by about 2.3 Å, so it doesn't simply lie on the face as that was cut.", "HF*, with the layer, moves an atom of the slab by about 1.74 Å, so it doesn't simply lie on the face as that was cut.", "SiH3*, with the layer, moves an atom of the slab by about 2.34 Å, so it doesn't simply lie on the face as that was cut.", "The top, with the layer, moves an atom of the slab by about 1.88 Å, so it doesn't simply lie on the face as that was cut."]}, "run_times": ["a search for a fragment's layers with the learned potential PET-MAD (128 atoms): 7,575 s on 16 vCPUs (AMD EPYC).", "anneals by molecular dynamics, and relaxations with a learned potential, and not DFT (112 atoms): 118 s on one shared H100.", "relaxations with a learned potential, and not DFT (112 atoms): 3 s on one shared H100.", "rev-vdW-DF2 relaxation of a slab in our DFT code, 5 runs (112 atoms): 119 to 319 s each on 16 vCPUs (AMD EPYC).", "rev-vdW-DF2 single point on a slab in our DFT code, with a search for lower electronic states, 5 runs (112 to 118 atoms): 31 to 396 s each on 16 vCPUs (AMD EPYC, Intel Xeon).", "a search for a fragment's poses with the learned potential PET-MAD (101 atoms): 139 s on 16 vCPUs (AMD EPYC).", "a search for a step's saddles with the learned potential PET-MAD, 2 runs (102 to 118 atoms): 3,930 to 4,821 s each on 16 vCPUs (AMD EPYC, Intel Xeon).", "a search for a fragment's poses among spectators with the learned potential PET-MAD (117 atoms): 1,653 s on 16 vCPUs (AMD EPYC).", "rev-vdW-DF2 search for a saddle and its ends in our DFT code, with the learned potential PET-MAD choosing the steps (118 atoms): 1,349 s on 16 vCPUs (Intel Xeon).", "r²SCAN+rVV10 single point on a slab in our DFT code, with a search for lower electronic states, 3 runs (112 to 118 atoms): 248 to 641 s each on 16 vCPUs (AMD EPYC, Intel Xeon).", "optB88-vdW single point on a slab in our DFT code, with a search for lower electronic states, 3 runs (112 to 118 atoms): 45 to 79 s each on 16 vCPUs (AMD EPYC, Intel Xeon).", "RPBE single point on a slab in our DFT code, with a search for lower electronic states, 3 runs (112 to 118 atoms): 35 to 65 s each on 16 vCPUs (AMD EPYC, Intel Xeon).", "rev-vdW-DF2 force constants of an adsorbate by finite differences in our DFT code (118 atoms): 621 s on 16 vCPUs (AMD EPYC)."]}